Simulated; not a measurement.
{"material": "amorphous Hf₈₄Sr₁₆ oxide", "family": "amorphous high-κ oxides", "design": {"base": "Hf", "second": "Sr", "second_percent": 16, "third": null, "third_percent": 0, "fourth": null, "fourth_percent": 0, "nitrogen": 0}, "nominal_atomic_percent": {"Hf": 29.58, "O": 64.79, "Sr": 5.63}, "method": "The learned potential PET-MAD-S 1.6 cooled 6 melts of about 100 atoms (starting temperature 4300 to 4500 K) at 94 to 98 K/ps, with its pressure corrected to DFT's, to 45% of their starting temperature, and then to 300 K in a few ps. r²SCAN+rVV10 then relaxed each glass's atoms and volume at 0 K. Springs kept the hot anions from pairing. So fast a quench leaves more disorder than a real glass has, and the composition may really crystallise or unmix. VASP then calculated the cells in r²SCAN+rVV10 at one k-point, without spin. A cell counts as relaxed if no force is over 0.15 eV/Å. A learned potential proposes how the ions follow a strain or a field, and directions in which it slides are pinned. That can leave one cell's modulus a fifth too high. The moduli are Voigt's averages, an upper bound. Neighbours are counted within 1.32 times the cation's usual distance to its three nearest anions, and their means are over the cations. The mean bond length averages each kind of bond's median. The formation energy is from the elements' crystals and molecules, whose runs had their own cutoff and k-meshes, with no correction. The electrons' responses are plain r²SCAN's. The spectrum is of independent electrons on a finer mesh, with the empty bands raised by HSE06's shift. Tauc's line is fitted where α is 30,000 to 200,000 per cm, and no gap is given where it ends well below the cells' lowest transitions. The index is at 633 nm, from ε∞ in a finite field, with that spectrum's dispersion.", "check_against_measurements": {"summary": "Against measurements on dense films and bulk glasses of oxides and oxynitrides, this method's mean error, and its root-mean-square error in a change, were: density 1% low and 5% (45 cases); Young's modulus 18% low and 21% (29 cases); index 1% high and 3% (34 cases); dielectric constant κ 3% low and 37% (76 cases); Tauc gap 13% low and 23% (31 cases, and 1 with no value). Over amorphous materials of all sorts, they were 1% high and 2% for 50 bond lengths, and 1% high and 13% for 53 coordination numbers. No formation energy or thermal conductivity was compared.", "properties": {"density": {"bar": "met", "least_change_taken_as_resolved": "12%"}, "Young's modulus": {"bar": "missed, with an error in a change of 21% (23% among films), against a bar of 11% and 64% for predicting no change", "least_change_taken_as_resolved": "26%"}, "refractive index": {"bar": "missed, with an error in a change of 4.1% among films, against a bar of 3.5% and 19% for predicting no change", "least_change_taken_as_resolved": "7%"}, "dielectric constant κ": {"bar": "missed, with an error in a change of 37% (45% among films), against a bar of 15% and 90% for predicting no change", "least_change_taken_as_resolved": "57%"}, "Tauc gap": {"bar": "missed, with an error in a change of 23%, against a bar of 9% and 39% for predicting no change", "least_change_taken_as_resolved": "26%"}, "mean bond length": {"bar": "missed, with an error in a change of 2.7% among films, against a bar of 2% and 22% for predicting no change", "least_change_taken_as_resolved": "4%"}, "mean coordination number": {"bar": "missed, with an error in a change of 13% (15% among films), against a bar of 10% and 69% for predicting no change", "least_change_taken_as_resolved": "17%"}}}, "density_g_per_cm3": {"mean": 8.518, "standard_error": 0.096, "cells": 6}, "youngs_modulus_gpa": {"mean": 126.145, "standard_error": 5.837, "cells": 6}, "refractive_index": {"mean": 2.019, "standard_error": 0.011, "cells": 4}, "static_dielectric_constant": {"mean": 18.828, "standard_error": 0.811, "cells": 4}, "tauc_gap_ev": {"mean": 5.457, "standard_error": 0.06, "cells": 4}, "mean_coordination": {"mean": 6.439, "standard_error": 0.058, "cells": 6}, "mean_bond_length_angstrom": {"mean": 2.197, "standard_error": 0.006, "cells": 6}, "formation_energy_ev_per_atom": {"mean": -3.693, "standard_error": 0.007, "cells": 6}, "reuss_lower_bound_on_youngs_modulus_gpa": 107.574, "neighbours": {"Hf": {"O": {"number": 6.202, "median_distance_angstrom": 2.094}}, "O": {"Hf": {"number": 2.831, "median_distance_angstrom": 2.094}, "Sr": {"number": 0.669, "median_distance_angstrom": 2.631}}, "Sr": {"O": {"number": 7.676, "median_distance_angstrom": 2.631}}}, "spectrum": {"note": "Near and below the gap it includes the defect states that so fast a quench leaves.", "photon_energy_ev": [4.5, 5.0, 5.5, 6.0, 6.5, 7.0, 7.5, 8.0, 8.5], "epsilon_2": [0.0, 0.0, 0.043, 0.353, 1.164, 2.546, 4.044, 4.846, 5.129]}, "notes_on_the_results": {"remarks": ["HSE06's highest filled and lowest empty levels at Γ, which may be a defect's, lie 5.21, 5.40, 5.24, 5.05 eV apart in the cells. It puts the six levels on each side of the gap 1.09 eV further apart, on average, than r²SCAN does.", "Tauc's line is fitted to the cells' mean r²SCAN spectrum of independent electrons, raised by that much, where α is 30,000 to 200,000 cm⁻¹. α first reaches 10,000 cm⁻¹ at 5.65 eV and 100,000 cm⁻¹ at 6.35 eV.", "The cells' own indices are 2.014, 2.052, 2.001, 2.009, and those cells' mean density is 8.536 g/cm³."]}, "run_times": ["melt and quench on the learned potential PET-MAD-S 1.6 (with VASP's single points, to correct its pressure), 6 runs (99 to 102 atoms): 3,892 to 6,742 s each on 4 vCPUs (AMD EPYC, Intel Xeon).", "r²SCAN+rVV10 relaxation in VASP, 6 runs (99 to 102 atoms): 213 to 1,034 s each on 16 vCPUs (AMD EPYC, Intel Xeon).", "r²SCAN response to a field in VASP, 4 runs (99 to 102 atoms): 940 to 4,740 s each on 16 vCPUs (AMD EPYC, Intel Xeon).", "r²SCAN+rVV10 force constants in VASP, 4 runs (99 to 102 atoms): 525 to 1,804 s each on 16 vCPUs (AMD EPYC, Intel Xeon).", "r²SCAN+rVV10 elastic constants in VASP, 6 runs (99 to 102 atoms): 926 to 1,604 s each on 16 vCPUs (AMD EPYC, Intel Xeon).", "HSE06 levels in VASP, 4 runs (99 to 102 atoms): 108 to 294 s each on 16 vCPUs (AMD EPYC, Intel Xeon).", "r²SCAN optical spectrum in VASP, 4 runs (99 to 102 atoms): 468 to 773 s each on 16 vCPUs (AMD EPYC, Intel Xeon)."]}